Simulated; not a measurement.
{"material": "amorphous Ni₅₄Co₂₇Zr₁₉", "nominal_atomic_percent": {"Co": 27.0, "Ni": 54.0, "Zr": 19.0}, "how_its_cells_were_made": "The learned potential PET-OMat-S 1.0 cooled 6 melts of about 100 atoms (starting temperature 1700 to 2000 K) at 14 to 15 K/ps, with its pressure corrected to DFT's, to 45% of their starting temperature, and then to 300 K in a few ps. VASP, in r²SCAN at one k-point, with collinear spin from a ferromagnetic start, then relaxed each glass's atoms and volume at 0 K. So fast a quench leaves more disorder than a real glass has, and the composition may really crystallise or unmix.", "cell": "Number 6 of 6. One cell's values scatter about the glass's.", "atoms_in_the_cell": {"Co": 28, "Ni": 55, "Zr": 19}, "structure": {"method": "A learned potential's quench, relaxed in r²SCAN by VASP.", "cubic_cell_side_angstrom": 10.884, "positions_angstrom": {"Co": [[0.99, 1.38, 2.36], [0.24, 1.31, 4.59], [5.02, 0.6, 2.88], [0.18, 3.57, 5.5], [0.34, 4.33, 7.67], [9.83, 0.38, 6.65], [8.1, 6.14, 8.28], [6.73, 5.78, 6.44], [9.02, 10.81, 4.53], [2.61, 4.34, 5.87], [1.9, 1.22, 0.17], [5.31, 8.16, 9.84], [2.58, 3.78, 8.22], [0.71, 1.98, 7.29], [9.44, 1.27, 2.74], [6.62, 7.19, 4.76], [2.66, 0.54, 4.05], [5.32, 8.89, 5.78], [1.0, 4.98, 3.5], [10.39, 6.66, 8.1], [3.38, 8.29, 8.49], [1.32, 3.59, 1.5], [2.54, 1.59, 6.09], [8.11, 3.4, 2.83], [7.65, 8.3, 8.8], [7.15, 1.15, 3.82], [5.78, 2.86, 2.78], [3.2, 1.7, 9.01]], "Ni": [[10.41, 0.66, 9.14], [3.29, 2.11, 2.09], [5.11, 0.36, 5.27], [3.0, 3.47, 10.79], [1.93, 2.9, 3.98], [2.52, 6.55, 3.88], [2.94, 10.64, 1.77], [9.47, 6.74, 10.35], [8.69, 8.44, 3.88], [1.39, 9.76, 0.15], [1.39, 8.35, 6.99], [8.14, 10.65, 8.37], [10.44, 0.39, 0.68], [1.09, 7.95, 9.37], [4.58, 5.14, 7.47], [6.88, 3.96, 7.94], [2.08, 6.13, 7.89], [0.53, 7.68, 0.82], [3.69, 10.18, 10.23], [6.52, 1.51, 8.76], [7.24, 1.05, 6.36], [1.03, 10.52, 5.88], [6.56, 10.23, 10.31], [5.3, 6.52, 1.02], [6.35, 5.27, 3.05], [4.76, 5.0, 4.97], [10.07, 9.13, 7.77], [5.0, 3.47, 9.35], [10.43, 3.31, 3.17], [5.48, 4.07, 0.74], [0.82, 2.7, 9.56], [8.86, 7.11, 6.23], [2.98, 7.94, 0.04], [7.32, 7.97, 0.2], [8.34, 0.93, 10.4], [6.4, 9.6, 3.81], [2.14, 6.06, 1.39], [3.25, 9.99, 6.24], [7.02, 7.52, 2.5], [4.17, 2.51, 4.42], [9.37, 4.5, 9.32], [4.76, 7.15, 3.35], [6.29, 5.65, 9.66], [5.71, 7.44, 7.71], [10.45, 5.46, 1.62], [7.27, 1.79, 1.36], [10.42, 8.81, 5.35], [1.84, 8.69, 4.63], [9.05, 2.35, 5.08], [9.04, 4.68, 6.53], [9.26, 7.68, 1.68], [3.96, 9.45, 3.87], [2.44, 8.29, 2.31], [0.19, 7.25, 3.25], [7.35, 3.26, 10.25]], "Zr": [[8.94, 5.69, 3.94], [9.68, 9.24, 10.27], [0.24, 9.77, 2.8], [4.97, 1.44, 0.18], [3.68, 7.14, 6.02], [7.72, 9.34, 6.22], [7.81, 5.4, 0.89], [6.86, 3.53, 5.14], [7.95, 10.18, 1.83], [3.82, 5.8, 9.9], [1.72, 10.49, 8.44], [3.75, 4.63, 2.59], [5.2, 10.32, 8.03], [0.81, 5.3, 10.19], [9.78, 2.84, 0.54], [8.91, 2.42, 7.98], [0.54, 6.31, 5.74], [5.0, 9.05, 1.47], [4.75, 2.54, 6.98]]}}, "density": {"method": "The volume that VASP's r²SCAN gave after the learned potential's quench.", "known_error": "Against 31 measured amorphous metals it was 3% high on average, and its root-mean-square error in a change was 9%.", "g_per_cm3": 8.52}}